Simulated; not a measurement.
{"property": "cleavage", "host": "ZrC", "host_structure": "rock-salt", "plane": "(1 1 0)", "series": ["The cleavage of rock-salt ZrC", "The cleavage of rock-salt crystals on (1 1 0)"], "definition": "The work of separation is the energy to part the crystal at a cut, per unit area, and so is the sum of the two new faces' energies. The rigid one moves the two sides apart with no atom relaxed, and the traction is its slope with the opening. The cut is the one with the lowest relaxed work that was found in the plane's own cell, and the lowest work also counts any wider cell that was searched. Griffith's toughness is the stress intensity at which a sharp mode-I crack on this plane releases the lowest work, by anisotropic elasticity in plane strain. It is given as a range over the directions of the crack's front. It leaves out lattice trapping and plastic flow, so a ductile metal's real toughness is far higher. The z axis is the plane's normal, so a slab's upper face is (1 1 0).", "method": "r²SCAN in VASP 6.6.1 (a patched build), on 20 atoms that are 16.7 Å thick, in a cell of 3.33 × 4.71 Å, with about 12.5 Å of vacuum once they're apart. The learned potential PET-MAD ranked 2 cuts of the plane's own cell, and searched the lowest for other forms, in 90 relaxations from shakes and bursts of heat. It searched 3 doubled cells likewise, for reconstructions and stepped cuts, in 926 more. r²SCAN then relaxed the starts that are listed, and every value and structure here is DFT's. No atom was added or removed, and a reconstruction of a longer period would be missed. Proposed forms in which a layer peels off were left out, since in a metastable crystal they begin another phase. So were clean faces on which the search's heat or hard shakes had put an atom on another element's site, or sunk one metal below another, which takes diffusion. The slab's middle, with 4 of its atoms, was held as in the crystal. The rest was relaxed on 50 k-points, and the energy is on 128 k-points, with Methfessel–Paxton smearing of 0.2 eV and, where its faces differ, a dipole correction. A relaxation had that only if the slab has a gap and its two vacuum levels differ by over 1 eV. The closed cell has the same points in the plane, and its cut was opened by lengthening its third vector, with fewer points along that as it opens, which can move the curve's tail by up to 3% of the work. All values are from plane waves to 600 eV and the PAW datasets Zr_sv_GW and C_GW_new. Stresses were corrected for the basis's Pulay stress. Moments, parallel on each face, were tried on any d elements among the atoms that lose bonds, and then also on any C or N that loses about three or more. A magnetic state is given if it's over 4 meV lower, so where moments are just setting in, a traction can be too high by a few per cent of the peak. PBEsol, RPBE and r²SCAN+rVV10 repeated the key energies, and the traction at r²SCAN's peak, as single points on its structures, strained to their own lattices, but for r²SCAN+rVV10, which is on r²SCAN's. The other functionals had the starting moments of r²SCAN's magnetic states, and tried no others. Bader's charges are from critic2. Neighbours are listed out to 2.87 Å, or to 1.22 times the nearest one's distance if that is more, and gaps are those on the k-mesh. There is no spin–orbit coupling, zero-point motion or temperature.", "known_errors": "The main method missed its check against published measurements, most of them taken from abstracts or at second hand: Griffith's toughness was off by 64% (1.3 MPa√m) at the median of 12 measured planes of metallic crystals, and too low in 9, as plastic flow adds to the real one, and the order was right in 60% of the pairs whose measurements differ by over 30%. The plane of lowest toughness was one that is seen to cleave most readily in 36 of 47 crystals. In a sample of planes, a finer k-mesh or a thicker slab moved the work by under 1%, but by 3% where a face reconstructs deeply. Single points in a second code, our DFT code, on the same structures gave most works within 2%, and all within about 4%. With dispersion a slab still attracts its images: twice the vacuum raised such functionals' works by up to 0.013 J/m², which is 3% of a layered crystal's. A harder search of the wider cells was then added wherever a wider form competes, except in metallic elements, but such a plane may have a still lower one. The traction is that of the cut of the lowest rigid work, and on the learned potential another cut's peak is over 10% lower in 4% of planes.", "rigid_work_of_separation_J_per_m2": {"r2SCAN": 7.56, "PBEsol": 7.63, "RPBE": 6.62, "r2SCAN+rVV10": 8.08}, "relaxed_work_of_separation_J_per_m2": {"r2SCAN": 6.94, "PBEsol": 7.12, "RPBE": 6.06, "r2SCAN+rVV10": 7.47}, "relaxed_work_of_separation_in_a_wider_cell_J_per_m2": {"r2SCAN": 5.17, "PBEsol": 5.47, "RPBE": 4.39, "r2SCAN+rVV10": 5.74}, "agreement_on_the_lowest_work": "The methods span 1.35 J/m², or 26% of their mean size.", "peak_traction_GPa": {"r2SCAN": 45.3, "PBEsol": 46.2, "RPBE": 40.7, "r2SCAN+rVV10": 46.5}, "agreement_on_the_traction": "The methods span 5.8 GPa, or 13% of their mean size.", "opening_at_the_peak_r2SCAN_ang": 0.6, "Griffith_toughness_r2SCAN_MPa_sqrt_m": [1.48, 1.49], "stiffness_along_the_normal_r2SCAN_GPa": 454, "cut": {"bonds_broken_in_the_cell": "4 Zr–C of 2.36 Å", "outermost_atoms": "1 Zr + 1 C on both faces", "gap_between_its_atomic_planes_ang": 1.67, "bonds_broken_per_nm2": 25.5, "rigid_work_per_broken_bond_r2SCAN_eV": 1.85}, "perfect_crystal_r2SCAN": {"space_group": "Fm-3m (225)", "conventional_cell_to_which_the_indices_refer": {"a_ang": 4.712}, "atoms": [{"element": "Zr", "neighbours_ang": "6 C at 2.356", "bader_charge_e": 1.98}, {"element": "C", "neighbours_ang": "6 Zr at 2.356", "bader_charge_e": -1.98}]}, "rigid_opening_r2SCAN": {"columns": ["opening_ang", "energy_J_per_m2", "traction_GPa"], "rows": ["0 | 0.0 | -0.01", "0.15 | 0.181 | 22.5", "0.3 | 0.628 | 36.0", "0.45 | 1.227 | 43.0", "0.6 | 1.893 | 45.3", "0.8 | 2.791 | 43.7", "1.05 | 3.816 | 38.1", "1.4 | 4.982 | 28.7", "1.9 | 6.114 | 17.2", "2.6 | 6.939 | 7.63", "3.6 | 7.379 | 2.29", "apart | 7.558 | –"]}, "starts_on_the_coarser_mesh_r2SCAN": [{"start": "the rigid cut", "work_J_per_m2": 6.94, "ended": "as the one given"}, {"start": "the rigid cut", "cut": {"bonds_broken_in_the_cell": "6 Zr–C of 2.36 Å", "outermost_atoms": "1 C on the upper face and 1 Zr on the lower", "shape": "it shares one atomic plane's atoms between the sides"}, "work_J_per_m2": 12.33}, {"start": "the potential's lowest", "cut": {"bonds_broken_in_the_cell": "6 Zr–C of 2.36 Å", "outermost_atoms": "1 C on the upper face and 1 Zr on the lower", "shape": "it shares one atomic plane's atoms between the sides"}, "work_J_per_m2": 7.03}, {"start": "a trial of moments", "cut": {"bonds_broken_in_the_cell": "6 Zr–C of 2.36 Å", "outermost_atoms": "1 C on the upper face and 1 Zr on the lower", "shape": "it shares one atomic plane's atoms between the sides"}, "work_J_per_m2": 7.0}, {"start": "a trial of moments that has some on C or N", "cut": {"bonds_broken_in_the_cell": "6 Zr–C of 2.36 Å", "outermost_atoms": "1 C on the upper face and 1 Zr on the lower", "shape": "it shares one atomic plane's atoms between the sides"}, "work_J_per_m2": 7.0}, {"start": "a shake of the best", "work_J_per_m2": 6.94}, {"start": "the potential's lowest", "cells": 2, "cut": "another, which is stepped", "work_J_per_m2": 5.17, "ended": "as the one given"}, {"start": "the potential's lowest", "cells": 2, "cut": "another, which is stepped", "work_J_per_m2": 5.86}], "relaxed_slab_r2SCAN": {"work_function_eV": 3.33, "outermost_atoms_of_either_face": [{"element": "C", "depth_ang": 0.0, "moved_outwards_ang": -0.09, "moved_sideways_ang": 0.0, "neighbours_ang": "2 Zr at 2.266, 2 Zr at 2.356", "bader_charge_e": -1.73}, {"element": "Zr", "depth_ang": 0.04, "moved_outwards_ang": -0.13, "moved_sideways_ang": 0.0, "neighbours_ang": "2 C at 2.196, 2 C at 2.356", "bader_charge_e": 1.81}, {"element": "C", "depth_ang": 1.47, "moved_outwards_ang": 0.1, "moved_sideways_ang": 0.0, "neighbours_ang": "2 Zr at 2.196, 2 Zr at 2.357, 2 Zr at 2.461", "bader_charge_e": -1.99}, {"element": "Zr", "depth_ang": 1.54, "moved_outwards_ang": 0.04, "moved_sideways_ang": 0.0, "neighbours_ang": "2 C at 2.266, 2 C at 2.357, 2 C at 2.389", "bader_charge_e": 1.97}], "structure": {"cell_ang": [[3.332, 0.0, 0.0], [0.0, 4.712, 0.0], [0.0, 0.0, 27.5]], "atoms_ang": ["Zr 1.666 2.356 6.384", "C -1.666 -4.712 6.341", "Zr 3.332 4.712 7.877", "C 0.000 -2.356 7.815", "Zr 4.998 7.068 9.626", "C 1.666 0.000 9.589", "Zr 6.664 9.424 11.243", "C 3.332 2.356 11.216", "Zr 8.330 11.780 12.914", "C 4.998 4.712 12.914", "Zr 9.996 14.136 14.580", "C 6.664 7.068 14.580", "Zr 11.662 16.492 16.250", "C 8.330 9.424 16.278", "Zr 13.328 18.848 17.867", "C 9.996 11.780 17.905", "Zr 14.994 21.204 19.617", "C 11.662 14.136 19.679", "Zr 16.660 23.560 21.109", "C 13.328 16.492 21.152"]}}, "slab_in_the_wider_cell_r2SCAN": {"cell": "4.71 × 6.66 Å", "sort": "a stepped cut, which shares the atoms otherwise between the sides", "work_function_eV": 3.73, "outermost_atoms_of_either_face": [{"element": "C", "depth_ang": 0.0, "neighbours_ang": "2 Zr at 2.200, 2 Zr at 2.356", "bader_charge_e": -1.83}, {"element": "Zr", "depth_ang": 0.0, "neighbours_ang": "2 C at 2.152, 2 C at 2.356", "bader_charge_e": 1.86}, {"element": "C", "depth_ang": 1.46, "neighbours_ang": "1 Zr at 2.152, 4 Zr at 2.358", "bader_charge_e": -1.88}, {"element": "Zr", "depth_ang": 1.54, "neighbours_ang": "1 C at 2.200, 1 C at 2.244, 1 C at 2.321, 2 C at 2.357", "bader_charge_e": 1.92}], "structure": {"cell_ang": [[0.0, 4.712, 0.0], [-6.664, 0.0, 0.0], [0.0, 0.0, 29.2]], "atoms_ang": ["Zr 1.666 -2.357 6.444", "C 0.087 -2.357 7.906", "Zr 6.759 -4.713 7.985", "C 1.666 -0.001 6.444", "Zr 3.237 -4.713 7.985", "C 1.666 -4.713 9.586", "Zr 8.330 -7.069 9.654", "C 3.244 -2.357 7.906", "Zr 4.998 -7.069 9.490", "C 3.334 -7.069 11.241", "Zr 10.004 -9.425 11.268", "C 4.998 -4.713 9.497", "Zr 6.656 -9.425 11.268", "C 4.998 -9.425 12.913", "Zr 11.662 -11.781 12.913", "C 6.662 -7.069 11.241", "Zr 8.330 -11.781 12.913", "C 6.664 -11.781 14.579", "Zr 13.328 -14.137 14.579", "C 8.330 -9.425 12.913", "Zr 9.996 -14.137 14.579", "C 8.330 -14.137 16.245", "Zr 14.994 -16.493 16.245", "C 9.996 -11.781 14.579", "Zr 11.662 -16.493 16.245", "C 9.997 -16.493 17.918", "Zr 16.668 -18.849 17.890", "C 11.662 -14.137 16.245", "Zr 13.320 -18.849 17.890", "C 11.662 -18.849 19.662", "Zr 18.326 -21.205 19.669", "C 13.326 -16.493 17.918", "Zr 14.994 -21.205 19.505", "C 13.415 -21.205 21.252", "Zr 20.087 -23.561 21.174", "C 14.994 -18.849 19.572", "Zr 16.565 -23.561 21.174", "C 14.994 -23.561 22.715", "Zr 21.657 -25.917 22.714", "C 16.572 -21.205 21.252"]}}, "run_times": ["r²SCAN relaxation of the crystal, in VASP (2 atoms): 137 s on 16 vCPUs (AMD EPYC).", "a search of cuts and their faces on the learned potential PET-MAD (20 atoms): 214 s on 16 vCPUs (AMD EPYC).", "r²SCAN relaxation of a slab, in VASP, 5 runs (20 atoms): 1,015 to 4,131 s each on 16 vCPUs (AMD EPYC, Intel Xeon).", "r²SCAN trial of moments, in VASP (20 atoms): 942 s on 16 vCPUs (AMD EPYC).", "r²SCAN relaxation of a slab, from a shake, in VASP (20 atoms): 1,801 s on 16 vCPUs (AMD EPYC).", "r²SCAN single point of a slab, in VASP, 4 runs (20 atoms): 331 to 2,710 s each on 16 vCPUs (AMD EPYC, Intel Xeon).", "r²SCAN single point of the closed cell, in VASP (20 atoms): 797 s on 16 vCPUs (AMD EPYC).", "r²SCAN single point of a partly opened cut, in VASP, 10 runs (20 atoms): 528 to 1,250 s each on 16 vCPUs (AMD EPYC, Intel Xeon).", "PBEsol relaxation of the crystal, in VASP (2 atoms): 30 s on 16 vCPUs (Intel Xeon).", "PBEsol single point of the closed cell, in VASP (20 atoms): 280 s on 16 vCPUs (AMD EPYC).", "PBEsol single point of a slab, in VASP, 2 runs (20 atoms): 432 to 539 s each on 16 vCPUs (AMD EPYC, Intel Xeon).", "PBEsol single point of a partly opened cut, in VASP (20 atoms): 441 s on 16 vCPUs (AMD EPYC).", "RPBE relaxation of the crystal, in VASP (2 atoms): 32 s on 16 vCPUs (AMD EPYC).", "RPBE single point of the closed cell, in VASP (20 atoms): 468 s on 16 vCPUs (AMD EPYC).", "RPBE single point of a slab, in VASP, 2 runs (20 atoms): 477 to 502 s each on 16 vCPUs (AMD EPYC).", "RPBE single point of a partly opened cut, in VASP (20 atoms): 526 s on 16 vCPUs (AMD EPYC).", "r²SCAN+rVV10 single point of the closed cell, in VASP (20 atoms): 730 s on 16 vCPUs (AMD EPYC).", "r²SCAN+rVV10 single point of a slab, in VASP, 2 runs (20 atoms): 765 to 1,302 s each on 16 vCPUs (AMD EPYC, Intel Xeon).", "r²SCAN+rVV10 single point of a partly opened cut, in VASP (20 atoms): 798 s on 16 vCPUs (AMD EPYC).", "a search of faces in a wider cell on the learned potential PET-MAD, 6 runs (40 atoms): 318 to 835 s each on 16 vCPUs (AMD EPYC).", "r²SCAN relaxation of a slab, in VASP, 4 runs (40 atoms): 569 to 2,998 s each on 32 vCPUs (AMD EPYC).", "r²SCAN trial of moments, in VASP (40 atoms): 2,516 s on 32 vCPUs (AMD EPYC).", "r²SCAN single point of a slab, in VASP, 2 runs (40 atoms): 2,142 to 2,263 s each on 32 vCPUs (AMD EPYC).", "PBEsol single point of a slab, in VASP, 2 runs (40 atoms): 800 to 1,023 s each on 32 vCPUs (AMD EPYC).", "RPBE single point of a slab, in VASP, 2 runs (40 atoms): 1,043 to 2,324 s each on 32 vCPUs (AMD EPYC).", "r²SCAN+rVV10 single point of a slab, in VASP, 2 runs (40 atoms): 1,323 to 1,926 s each on 32 vCPUs (AMD EPYC).", "r²SCAN phonons and stiffness of the unstrained crystal, in VASP (32 atoms): 1,185 s on 32 vCPUs (Intel Xeon)."]}